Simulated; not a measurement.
{"formula": "Cu2HgSnTe4", "space_group": "I-42m", "property": "dilute substitutional solute", "of": {"solute": "Pd"}, "method": {"name": "r²SCAN+rVV10 supercell, relaxed in a fixed cell and corrected for its strain", "program": "dft", "known_error": "In pure non-magnetic metals, plain r²SCAN missed 22 measured heats of solution by 0.13 eV on average and up to 0.5, 32 changes of volume by 0.6 Å³ and up to 3.8, with transition metals' the worst, and 18 bindings with a vacancy by 0.07 eV and up to 0.2, and all three heats at saturation were 0.3 to 0.7 eV too high; no compound was checked."}, "notes": ["One atom of Pd took the place of one of Hg or Cu or Sn or Te in a supercell of 48 atoms that repeats every 11.6 Å, and the atoms were relaxed in the fixed cell. Each of four unlike sites was calculated.", "The values leave out spin–orbit coupling.", "The remaining notes are on the crystal's structure and ground state.", "r²SCAN+rVV10 puts Cu's and Ag's filled d levels too high, so such a compound's gap is typically 0.6 to 1.1 eV too narrow, and can close."], "caution": "Some of these results are doubtful; see the notes after them.", "values": {"replaces": "Hg", "heat_of_solution_from_its_element_eV": 0.1, "chemical_potential_of_the_replaced_atom_for_that_heat_from_its_element_eV": -0.25, "heat_of_solution_at_saturation_eV": 0.97, "change_of_volume_Å3_per_solute_atom": -17.4}, "structure": {"cell": {"a": 6.22, "c": 12.295}, "sites": [["Cu", "4d", 0, 0.5, 0.25], ["Hg", "2a", 0, 0, 0], ["Sn", "2b", 0, 0, 0.5], ["Te", "8i", 0.2476, 0.2476, 0.3574]], "relaxed_in": "r²SCAN+rVV10", "starting_structure": "a calculated one from the Materials Project"}, "ground_state": {"method": "r²SCAN+rVV10", "program": "dft", "energy_above_hull_meV_per_atom": 2, "magnetic_order": "none"}, "notes_on_the_results": {"notes": ["Its heat of solution on Hg is 0.10 eV, counted from fcc Pd (space group Fm-3m, ferromagnetic in r²SCAN+rVV10, unlike the real metal; the moments lower that metal by about 10 meV per Pd atom). That is for the growth of the host that favours the solute most, with a chemical potential, counted from the element at 0 K, of −0.25 eV for Hg, in equilibrium with solid HgTe from the Materials Project, solid SnTe from the Materials Project and solid Sn₄Te₅ (structure by analogy). The heat would be 0.16 eV on Cu, 0.27 eV on Sn and 1.25 eV on Te, in the growth that favours each. So those differences needn't be site preferences. The Pd prefers the site of Hg to that of Cu by 0.06 eV where the host is grown poorest in Hg or Cu or Sn or Te. At saturation the heat on Hg is 0.97 eV, with chemical potentials, counted from the elements at 0 K, of −0.84 eV for Pd and −0.22 eV for Hg, in equilibrium with solid HgTe from the Materials Project, solid SnTe from the Materials Project, solid PdTe₂ from the Materials Project and solid PdSnTe from the Materials Project. The higher the heat at saturation, the less dissolves.", "With the Pd on Hg, relaxing moves the nearest atoms: 4 Te by 0.19 Å inwards. The Pd stays on the site, and as nearest neighbours has 4 Te at 2.64 Å. By the cell's stress and the host's bulk modulus, each atom of Pd would shrink the crystal by 17.4 Å³, or 58% of a mean atom's volume. For the fixed cell's strain, 0.02 eV has been taken off its energy there. The Pd has next to no moment.", "On Cu the Pd would change the volume by +3.4 Å³, and has 4 Te at 2.61 Å. On Sn it would change the volume by −21.5 Å³, and has 4 Te at 2.62 Å. On Te it would change the volume by −26.8 Å³, ends 1.04 Å off the site, and has 2 Cu at 2.58 to 2.61 Å, 1 Sn at 2.59 Å, 1 Hg at 2.70 Å and 1 Te at 2.86 Å.", "No site between the atoms was calculated. Each cell was relaxed again after the Pd had been pushed 0.3 Å off its place, so that no symmetry could hold it. That gained no more than 0.02 eV. A lower form may still have been missed. Zero-point motion and the entropy of vibrations are left out.", "Only the neutral solute was calculated. The host's bands only touch or overlap slightly, so the real crystal may have a gap, and a charged solute may then cost less."]}, "run_times": {"this_property": ["Choice of a supercell: 3 s on 16 vCPUs (Intel Xeon).", "r²SCAN+rVV10 single point (8 atoms, 720 k-points): 59 s on 16 vCPUs (AMD EPYC).", "r²SCAN+rVV10 single point, 10 runs: from 47 s (8 atoms, 720 k-points) to 6.1 min (48 atoms, 120 k-points) on 16 vCPUs (AMD EPYC), summing to 27 min.", "r²SCAN+rVV10 relaxation in a fixed cell, 12 runs (48 atoms, 12 k-points): from 66 s (6 steps) to 3.0 min (15 steps) on 16 vCPUs (AMD EPYC), summing to 17 min.", "Together these used 12 vCPU-hours.", "Its runs, timed or not, include those on the perfect crystal, but not any shared ones behind its elements' energies and its competing phases."]}}